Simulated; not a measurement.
{"formula": "Na2GeP2", "space_group": "Ibam", "property": "band gap", "method": {"name": "HSE06, without phonons or spin–orbit coupling, but for the values that name the coupling", "program": "dft", "known_error": "In our tests on 150 semiconductors to which it gave 1 to 4 eV, HSE06 missed the measured gap by 0.3 eV on average, and was up to about 1 eV too narrow in ionic ones."}, "notes": ["HSE06's band edges were sought on its k-mesh, at points where the ground state's bands lie at or near their edges, and where its own levels pointed to a narrower gap. So a place that symmetry doesn't fix is usually taken from those bands, and is only rough.", "Coordinates of k are in the reciprocal axes of the conventional cell."], "structure": {"cell": {"a": 6.568, "b": 11.237, "c": 6.258}, "sites": [["Na", "8j", 0.1408, 0.359, 0], ["Ge", "4a", 0, 0, 0.25], ["P", "8j", 0.1943, 0.1061, 0]], "relaxed_in": "r²SCAN", "starting_structure": "a calculated one, made by putting other elements into a structure from the Materials Project or the Crystallography Open Database and relaxing it with the learned potential PET-OMat"}, "values": {"band_gap_eV": 1.46, "gap_type": "indirect", "valence_top_at": "near k = (0.55, 0, 0)", "conduction_bottom_at": "zone-boundary point k = (0, 1, 0)", "least_direct_gap_eV": 1.73, "least_direct_gap_at": "zone-boundary point k = (0, 1, 0)", "band_gap_with_spin_orbit_eV": 1.46}, "ground_state": {"method": "r²SCAN", "program": "dft", "energy_above_hull_meV_per_atom": 33, "band_gap_eV": 0.93, "magnetic_order": "none"}, "notes_on_the_results": {"notes": ["Spin–orbit coupling doesn't change the gap in r²SCAN on this structure, and so is taken not to change HSE06's."]}, "run_times": {"this_property": ["HSE06 single point with band energies (10 atoms, 75 k-points, bands at 5 k-points): 44 s on 16 vCPUs (Intel Xeon).", "r²SCAN+SOC single point with band energies (10 atoms, 72 k-points, with a search for the band edges over many further k-points): 10 s on 16 vCPUs (Intel Xeon).", "Together these used 14 vCPU-minutes.", "Of these, the runs added for a study of the band edges with spin–orbit coupling (methods run: r²SCAN+SOC) used 2.7 vCPU-minutes.", "A calculation may also rest on runs that weren't added for it."]}}